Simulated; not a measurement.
{"series": "Core levels of the products of the adsorption of the hydrides of Si, P, S and Cl on bare bixbyite In₂O₃(111)", "what_changes": "the element", "about": "These values are gathered from the members' own records, and the series may have further members that aren't given here. A pair of members is compared in the methods that have both. The methods disagree on it if two put it in opposite orders, each by more than any stated margin, and it's otherwise too close to tell if one is within that margin. Signs are counted likewise. A percentage is null where the mean size is within the margin. Agreement between methods doesn't show that they're right.", "quantities": [{"quantity": "shift of the named atom's line from the free molecule's, in eV", "methods_and_checks": ["Plane-wave PAW DFT in VASP 6.6.1, as the difference of total energies with and without a core hole, corrected on a surface for the hole's periodic images. Each functional takes the same structure, which r²SCAN+rVV10 in our DFT code relaxed, mostly from a learned potential's proposal. Each element's binding energies are tied to one measured line, so the functionals' agreement on their size shows little, and it's their changes between members that test them. The runs have a frozen core, and on our test molecules r²SCAN's 2p shifts of Al, Si, P and S were on average 6 to 7% larger than all-electron PySCF's, by up to 0.6 eV, and some metals' were off by as large a share or more. A small shift whose initial- and final-state parts nearly cancel can be off by a larger one. A member with unlike atoms of an element gives the sort that its note names. Unless the quantity names an element, that atom can be of another element from one member to the next, as the one that binds comes first. Outside metals each face has its own zero, its vacuum level, so a change of binding energy between faces includes that of their potentials, and spectra wouldn't show it as it stands. Members can differ in their site and coverage, and their own records have the known errors."], "members": [{"member": "H2S", "note": "2p3/2 of S in SH, bonded to H, and to 2 In of the surface; counted from free H2S's S bonded to 2 H; its sort is unchecked against measurements", "r²SCAN": -2.84, "HSE06": -2.85, "PBEsol": -2.78}, {"member": "HCl", "note": "2p3/2 of Cl, bonded to 2 In of the surface; counted from free HCl's Cl bonded to H; its sort is unchecked against measurements", "r²SCAN": -3.84, "HSE06": -3.87, "PBEsol": -3.83}], "agreement": {"margin": 0.1, "all methods": {"on_each_member's_sign": {"agree": 2, "disagree": 0}, "on_each_pair's_order": {"agree": 1, "disagree": 0}}, "HSE06 against r²SCAN": {"on_each_member's_sign": {"agree": 2, "disagree": 0}, "on_each_pair's_order": {"agree": 1, "disagree": 0}, "mean_difference": -0.02, "mean_absolute_difference_as_percent_of_the_mean_size": 0.6, "mean_absolute_difference_in_changes_between_members_as_percent_of_their_mean_size": 2.0}, "PBEsol against r²SCAN": {"on_each_member's_sign": {"agree": 2, "disagree": 0}, "on_each_pair's_order": {"agree": 1, "disagree": 0}, "mean_difference": 0.035, "mean_absolute_difference_as_percent_of_the_mean_size": 1.0, "mean_absolute_difference_in_changes_between_members_as_percent_of_their_mean_size": 5.0}}}, {"quantity": "shift from the substrate's own line, of a surface atom that the species has changed, in eV", "methods_and_checks": ["Plane-wave PAW DFT in VASP 6.6.1, as the difference of total energies with and without a core hole, corrected on a surface for the hole's periodic images. Each functional takes the same structure, which r²SCAN+rVV10 in our DFT code relaxed, mostly from a learned potential's proposal. Each element's binding energies are tied to one measured line, so the functionals' agreement on their size shows little, and it's their changes between members that test them. The runs have a frozen core, and on our test molecules r²SCAN's 2p shifts of Al, Si, P and S were on average 6 to 7% larger than all-electron PySCF's, by up to 0.6 eV, and some metals' were off by as large a share or more. A small shift whose initial- and final-state parts nearly cancel can be off by a larger one. A member with unlike atoms of an element gives the sort that its note names. Unless the quantity names an element, that atom can be of another element from one member to the next, as the one that binds comes first. Outside metals each face has its own zero, its vacuum level, so a change of binding energy between faces includes that of their potentials, and spectra wouldn't show it as it stands. Members can differ in their site and coverage, and their own records have the known errors."], "members": [{"member": "H2S", "note": "3d5/2 of surface In bonded to 5 O, and to S of the species; its sort is unchecked against measurements", "r²SCAN": 0.12, "HSE06": 0.1, "PBEsol": 0.13}, {"member": "HCl", "note": "3d5/2 of surface In bonded to 5 O, and to Cl of the species; its sort is unchecked against measurements", "r²SCAN": 0.24, "HSE06": 0.23, "PBEsol": 0.23}], "agreement": {"margin": 0.1, "all methods": {"on_each_member's_sign": {"agree": 1, "disagree": 0, "too_close_to_tell": 1}, "on_each_pair's_order": {"agree": 0, "disagree": 0, "too_close_to_tell": 1}}, "HSE06 against r²SCAN": {"on_each_member's_sign": {"agree": 1, "disagree": 0, "too_close_to_tell": 1}, "on_each_pair's_order": {"agree": 1, "disagree": 0}, "mean_difference": -0.015, "mean_absolute_difference_as_percent_of_the_mean_size": 8.3, "mean_absolute_difference_in_changes_between_members_as_percent_of_their_mean_size": 8.3}, "PBEsol against r²SCAN": {"on_each_member's_sign": {"agree": 2, "disagree": 0}, "on_each_pair's_order": {"agree": 0, "disagree": 0, "too_close_to_tell": 1}, "mean_difference": 0.0, "mean_absolute_difference_as_percent_of_the_mean_size": 5.6, "mean_absolute_difference_in_changes_between_members_as_percent_of_their_mean_size": 16.7}}}]}